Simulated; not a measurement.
{"formula": "Cr3Se4", "space_group": "C2/m", "property": "orbital make-up of the electronic states", "method": {"name": "r²SCAN, with Löwdin's projections of the states", "program": "our DFT code", "known_error": "In our tests on 61 crystals, our DFT code and VASP agreed within 0.05 eV on a centre and 1 point on a share nine times in ten, but another choice of orbitals often changes a share by 10 to 60% of itself, and typically moves a centre by 0.1 eV, or by 0.3 for an early metal's d and 0.7 for a metal's p."}, "notes": ["Our DFT code projects the states on free atoms' orbitals, made orthogonal by Löwdin's method, and our own script averages over energy, so counts and shares are approximate.", "A shell's centre is the mean energy of the middle 80% of its filled states, over all its element's atoms, and its marks are the means around their 10% and 90% points. Its count includes its share of the bonds, so a formally empty shell has one too.", "Energies are from the Fermi level, and states are counted down to −17 eV. A shell may have gaps between its marks, so its centre is a mean and needn't be a level. Weight in a distant band can pull a mark far out, and the centre too.", "Densities of states are of both spins, and are converged to about 5%, except beside narrow peaks and in dips. Those at the Fermi level are averaged over about 0.1 eV, so beside a steep edge they take in its tail.", "The rest of the states lies in shells that aren't named, such as most elements' outer s, or in no orbital, as between the atoms. Most metals' empty p shells aren't projected on, so their neighbours' counts and shares take in part of that weight.", "These states are calculated without spin–orbit coupling, which would split Se 4p.", "The remaining notes are on the crystal's structure and ground state.", "Without a U, r²SCAN can turn an insulating sulfide or selenide with moments into a metal, as r²SCAN did GaV₄S₈ in our tests, though most such metals had no gap in HSE06 either.", "r²SCAN can give a metal moments that are too large, or that the real one lacks, and can choose the wrong order.", "r²SCAN's large moments on Cr made several metals' volumes over 5% too large in our tests."], "structure": {"cell": {"a": 13.378, "b": 3.669, "c": 6.414, "beta": 117.13}, "sites": [["Cr", "2a", 0, 0, 0], ["Cr", "4i", 0.2616, 0, 0.2797], ["Se", "4i", 0.1243, 0, 0.4515], ["Se", "4i", 0.3656, 0, 0.0219]], "relaxed_in": "r²SCAN", "starting_structure": "a calculated one from the Materials Project"}, "values": {"filled_shells": {"Cr 3d": {"electrons_per_atom": 4.8, "centre_eV": -2.73, "lower_mark_eV": -5.2, "upper_mark_eV": -1.3}, "Se 4p": {"electrons_per_atom": 4.6, "centre_eV": -3.86, "lower_mark_eV": -5.8, "upper_mark_eV": -1.8}}, "states_at_the_fermi_level_per_eV_per_atom": 0.27, "mean_states_per_eV_per_atom_in_ranges_from_the_fermi_level": {"−1.5 to 0 eV": 0.32, "−0.3 to 0 eV": 0.18, "0 to 0.3 eV": 0.38, "0 to 1.5 eV": 0.52}, "shares_at_the_fermi_level_percent": {"Cr 3d": 59, "Se 4p": 31, "the rest": 10}, "states_at_the_fermi_level_per_eV_per_atom_of_its_element": {"Cr 3d": 0.37, "Se 4p": 0.14}}, "ground_state": {"method": "r²SCAN", "program": "our DFT code", "energy_above_hull_meV_per_atom": 0, "magnetic_order": "ferromagnetic"}, "notes_on_the_results": {"notes": ["Within 1.5 eV of the Fermi level the density of states, per eV and atom and averaged over about 0.1 eV, is highest (0.85) at −1.35 eV. Within 1.5 eV of the Fermi level it is lowest (0.14) at −0.80 eV."]}, "run_times": {"this_property": ["Our DFT code, r²SCAN single point with density of states (7 atoms, 600 k-points, 4,332-point k-mesh for the density of states, spin-polarised): 58 s on 16 vCPUs (AMD EPYC)."]}}